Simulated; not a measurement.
{"series": "Oxygen vacancies in whole cells of amorphous In–Ga–Zn oxides with Ga:Zn = 1:3", "what_changes": "In's share of the cations, and the rate of cooling where the members' names differ in it", "about": "These values are gathered from the members' own records, and the series may have further members that aren't given here. A pair of members is compared in the methods that have both. The methods disagree on it if two put it in opposite orders, each by more than any stated margin, and it's otherwise too close to tell if one is within that margin. Signs are counted likewise. A percentage is null where the mean size is within the margin. Agreement between methods doesn't show that they're right.", "quantities": [{"quantity": "the mean over cells of the level (+2/0) between a cell's lowest forms, from the conduction edge, in eV", "methods_and_checks": ["Plane-wave PAW DFT, in periodic amorphous cells of about 72 metal atoms that a learned potential quenched and r²SCAN relaxed. r²SCAN found the structures, and the hybrids are single points there. DD-PBE0 has 1/ε∞ of exact exchange, and HISS is a double range-separated hybrid. \"HSE06, relaxed\" is no single point, but has each structure converged again in HSE06. The hybrids ran only at each cell's weightiest sites and saddles, of which there are mostly 10 to 25. The ionised vacancy's lowest site is the lowest of a search with a short anneal, net of any lasting gain that was found in the glass, and without changes that span the cell, which can lie lower. A neutral form counts only if it keeps its electrons, though one that gives them to the conduction band may lie lower. The methods share their cells, so they can agree on a difference that is only the cells' scatter, and the margin is only about one standard error of a difference. A formation energy has the Fermi level at the same method's conduction edge, with the atoms at rest, counts O from ½O₂ and H from ½H₂, and has Kumagai and Oba's correction for a charge's images, as the mean over the cell's converged structures at that charge. The level is the Fermi level at which the lowest forms that were found at the two charges tie, wherever they lie in the cell. It's counted from that edge, so one in the gap is negative. We found no measured thermodynamic level or formation energy of this defect in an amorphous film, so those and their trends with composition are unchecked. In crystalline ZnO, each method makes the vacancy deep, with no stable +1 charge, as is observed. Its filled level's depth there was 32% (1.0 eV) less than its absorption peak's energy in HSE06, which misses our bar of 0.8 eV, and 9 to 11% less in DD-PBE0 and HISS. With no bar set, 53 neutral vacancies' filled levels in amorphous InGaZnO₄ were compared with the mean optical depths of states in two sorts of transistor, which were put down to vacancies only by comparison with DFT. On average HSE06's were 17 and 31% too shallow, DD-PBE0's 36 and 13% too deep, and HISS's within 15%. HSE06's gap of amorphous InGaZnO₄ is 21% under measured ones, and DD-PBE0's and HISS's are 8 to 9% over."], "members": [{"member": "In:Ga:Zn = 2:1:3, cooled at 10 K/ps", "note": "7 cells have it, and the standard error is about 0.06. In 1 of those cells it rests on a trap that is shallow in r²SCAN, and half or more of such forms ionised in a larger cell.", "r²SCAN": 0.61, "HSE06": 0.46, "DD-PBE0": 0.12, "HISS": 0.21, "HSE06, relaxed": 0.42}, {"member": "In:Ga:Zn = 5:1:3, cooled at 10 K/ps", "note": "6 cells have it, and the standard error is about 0.05. In 1 of those cells it rests on a trap that is shallow in r²SCAN, and half or more of such forms ionised in a larger cell.", "r²SCAN": 0.68, "HSE06": 0.51, "DD-PBE0": 0.19, "HISS": 0.2, "HSE06, relaxed": 0.48}], "agreement": {"margin": 0.09, "all methods": {"on_each_member's_sign": {"agree": 2, "disagree": 0}, "on_each_pair's_order": {"agree": 0, "disagree": 0, "too_close_to_tell": 1}}, "HSE06 against r²SCAN": {"on_each_member's_sign": {"agree": 2, "disagree": 0}, "on_each_pair's_order": {"agree": 0, "disagree": 0, "too_close_to_tell": 1}, "mean_difference": -0.16, "mean_absolute_difference_as_percent_of_the_mean_size": 24.8, "mean_absolute_difference_in_changes_between_members_as_percent_of_their_mean_size": null}, "DD-PBE0 against r²SCAN": {"on_each_member's_sign": {"agree": 2, "disagree": 0}, "on_each_pair's_order": {"agree": 0, "disagree": 0, "too_close_to_tell": 1}, "mean_difference": -0.49, "mean_absolute_difference_as_percent_of_the_mean_size": 76.0, "mean_absolute_difference_in_changes_between_members_as_percent_of_their_mean_size": null}, "HISS against r²SCAN": {"on_each_member's_sign": {"agree": 2, "disagree": 0}, "on_each_pair's_order": {"agree": 0, "disagree": 0, "too_close_to_tell": 1}, "mean_difference": -0.44, "mean_absolute_difference_as_percent_of_the_mean_size": 68.2, "mean_absolute_difference_in_changes_between_members_as_percent_of_their_mean_size": null}, "HSE06, relaxed against r²SCAN": {"on_each_member's_sign": {"agree": 2, "disagree": 0}, "on_each_pair's_order": {"agree": 0, "disagree": 0, "too_close_to_tell": 1}, "mean_difference": -0.195, "mean_absolute_difference_as_percent_of_the_mean_size": 30.2, "mean_absolute_difference_in_changes_between_members_as_percent_of_their_mean_size": null}}}, {"quantity": "the mean over cells of a cell's lowest formation energy at charge +2, with the Fermi level at the conduction edge, in eV", "methods_and_checks": ["Plane-wave PAW DFT, in periodic amorphous cells of about 72 metal atoms that a learned potential quenched and r²SCAN relaxed. r²SCAN found the structures, and the hybrids are single points there. DD-PBE0 has 1/ε∞ of exact exchange, and HISS is a double range-separated hybrid. \"HSE06, relaxed\" is no single point, but has each structure converged again in HSE06. The hybrids ran only at each cell's weightiest sites and saddles, of which there are mostly 10 to 25. The ionised vacancy's lowest site is the lowest of a search with a short anneal, net of any lasting gain that was found in the glass, and without changes that span the cell, which can lie lower. A neutral form counts only if it keeps its electrons, though one that gives them to the conduction band may lie lower. The methods share their cells, so they can agree on a difference that is only the cells' scatter, and the margin is only about one standard error of a difference. A formation energy has the Fermi level at the same method's conduction edge, with the atoms at rest, counts O from ½O₂ and H from ½H₂, and has Kumagai and Oba's correction for a charge's images, as the mean over the cell's converged structures at that charge. The level is the Fermi level at which the lowest forms that were found at the two charges tie, wherever they lie in the cell. It's counted from that edge, so one in the gap is negative. We found no measured thermodynamic level or formation energy of this defect in an amorphous film, so those and their trends with composition are unchecked. In crystalline ZnO, each method makes the vacancy deep, with no stable +1 charge, as is observed. Its filled level's depth there was 32% (1.0 eV) less than its absorption peak's energy in HSE06, which misses our bar of 0.8 eV, and 9 to 11% less in DD-PBE0 and HISS. With no bar set, 53 neutral vacancies' filled levels in amorphous InGaZnO₄ were compared with the mean optical depths of states in two sorts of transistor, which were put down to vacancies only by comparison with DFT. On average HSE06's were 17 and 31% too shallow, DD-PBE0's 36 and 13% too deep, and HISS's within 15%. HSE06's gap of amorphous InGaZnO₄ is 21% under measured ones, and DD-PBE0's and HISS's are 8 to 9% over."], "members": [{"member": "In:Ga:Zn = 2:1:3, cooled at 10 K/ps", "note": "7 cells have it, and the standard error is about 0.14.", "r²SCAN": 1.49, "HSE06": 1.57, "DD-PBE0": 2.27, "HISS": 2.41, "HSE06, relaxed": 1.63}, {"member": "In:Ga:Zn = 5:1:3, cooled at 10 K/ps", "note": "6 cells have it, and the standard error is about 0.07.", "r²SCAN": 1.33, "HSE06": 1.38, "DD-PBE0": 2.04, "HISS": 2.29, "HSE06, relaxed": 1.45}], "agreement": {"margin": 0.19, "all methods": {"on_each_member's_sign": {"agree": 2, "disagree": 0}, "on_each_pair's_order": {"agree": 0, "disagree": 0, "too_close_to_tell": 1}}, "HSE06 against r²SCAN": {"on_each_member's_sign": {"agree": 2, "disagree": 0}, "on_each_pair's_order": {"agree": 0, "disagree": 0, "too_close_to_tell": 1}, "mean_difference": 0.065, "mean_absolute_difference_as_percent_of_the_mean_size": 4.6, "mean_absolute_difference_in_changes_between_members_as_percent_of_their_mean_size": null}, "DD-PBE0 against r²SCAN": {"on_each_member's_sign": {"agree": 2, "disagree": 0}, "on_each_pair's_order": {"agree": 0, "disagree": 0, "too_close_to_tell": 1}, "mean_difference": 0.745, "mean_absolute_difference_as_percent_of_the_mean_size": 52.8, "mean_absolute_difference_in_changes_between_members_as_percent_of_their_mean_size": null}, "HISS against r²SCAN": {"on_each_member's_sign": {"agree": 2, "disagree": 0}, "on_each_pair's_order": {"agree": 0, "disagree": 0, "too_close_to_tell": 1}, "mean_difference": 0.94, "mean_absolute_difference_as_percent_of_the_mean_size": 66.7, "mean_absolute_difference_in_changes_between_members_as_percent_of_their_mean_size": null}, "HSE06, relaxed against r²SCAN": {"on_each_member's_sign": {"agree": 2, "disagree": 0}, "on_each_pair's_order": {"agree": 0, "disagree": 0, "too_close_to_tell": 1}, "mean_difference": 0.13, "mean_absolute_difference_as_percent_of_the_mean_size": 9.2, "mean_absolute_difference_in_changes_between_members_as_percent_of_their_mean_size": null}}}, {"quantity": "the mean over cells of a cell's lowest formation energy at charge 0, with the Fermi level at the conduction edge, in eV", "methods_and_checks": ["Plane-wave PAW DFT, in periodic amorphous cells of about 72 metal atoms that a learned potential quenched and r²SCAN relaxed. r²SCAN found the structures, and the hybrids are single points there. DD-PBE0 has 1/ε∞ of exact exchange, and HISS is a double range-separated hybrid. \"HSE06, relaxed\" is no single point, but has each structure converged again in HSE06. The hybrids ran only at each cell's weightiest sites and saddles, of which there are mostly 10 to 25. The ionised vacancy's lowest site is the lowest of a search with a short anneal, net of any lasting gain that was found in the glass, and without changes that span the cell, which can lie lower. A neutral form counts only if it keeps its electrons, though one that gives them to the conduction band may lie lower. The methods share their cells, so they can agree on a difference that is only the cells' scatter, and the margin is only about one standard error of a difference. A formation energy has the Fermi level at the same method's conduction edge, with the atoms at rest, counts O from ½O₂ and H from ½H₂, and has Kumagai and Oba's correction for a charge's images, as the mean over the cell's converged structures at that charge. The level is the Fermi level at which the lowest forms that were found at the two charges tie, wherever they lie in the cell. It's counted from that edge, so one in the gap is negative. We found no measured thermodynamic level or formation energy of this defect in an amorphous film, so those and their trends with composition are unchecked. In crystalline ZnO, each method makes the vacancy deep, with no stable +1 charge, as is observed. Its filled level's depth there was 32% (1.0 eV) less than its absorption peak's energy in HSE06, which misses our bar of 0.8 eV, and 9 to 11% less in DD-PBE0 and HISS. With no bar set, 53 neutral vacancies' filled levels in amorphous InGaZnO₄ were compared with the mean optical depths of states in two sorts of transistor, which were put down to vacancies only by comparison with DFT. On average HSE06's were 17 and 31% too shallow, DD-PBE0's 36 and 13% too deep, and HISS's within 15%. HSE06's gap of amorphous InGaZnO₄ is 21% under measured ones, and DD-PBE0's and HISS's are 8 to 9% over."], "members": [{"member": "In:Ga:Zn = 2:1:3, cooled at 10 K/ps", "note": "7 cells have it, and the standard error is about 0.06.", "r²SCAN": 2.72, "HSE06": 2.48, "DD-PBE0": 2.51, "HISS": 2.83, "HSE06, relaxed": 2.48}, {"member": "In:Ga:Zn = 5:1:3, cooled at 10 K/ps", "note": "6 cells have it, and the standard error is about 0.08.", "r²SCAN": 2.69, "HSE06": 2.41, "DD-PBE0": 2.43, "HISS": 2.69, "HSE06, relaxed": 2.41}], "agreement": {"margin": 0.11, "all methods": {"on_each_member's_sign": {"agree": 2, "disagree": 0}, "on_each_pair's_order": {"agree": 0, "disagree": 0, "too_close_to_tell": 1}}, "HSE06 against r²SCAN": {"on_each_member's_sign": {"agree": 2, "disagree": 0}, "on_each_pair's_order": {"agree": 0, "disagree": 0, "too_close_to_tell": 1}, "mean_difference": -0.26, "mean_absolute_difference_as_percent_of_the_mean_size": 9.6, "mean_absolute_difference_in_changes_between_members_as_percent_of_their_mean_size": null}, "DD-PBE0 against r²SCAN": {"on_each_member's_sign": {"agree": 2, "disagree": 0}, "on_each_pair's_order": {"agree": 0, "disagree": 0, "too_close_to_tell": 1}, "mean_difference": -0.235, "mean_absolute_difference_as_percent_of_the_mean_size": 8.7, "mean_absolute_difference_in_changes_between_members_as_percent_of_their_mean_size": null}, "HISS against r²SCAN": {"on_each_member's_sign": {"agree": 2, "disagree": 0}, "on_each_pair's_order": {"agree": 0, "disagree": 0, "too_close_to_tell": 1}, "mean_difference": 0.055, "mean_absolute_difference_as_percent_of_the_mean_size": 2.0, "mean_absolute_difference_in_changes_between_members_as_percent_of_their_mean_size": null}, "HSE06, relaxed against r²SCAN": {"on_each_member's_sign": {"agree": 2, "disagree": 0}, "on_each_pair's_order": {"agree": 0, "disagree": 0, "too_close_to_tell": 1}, "mean_difference": -0.26, "mean_absolute_difference_as_percent_of_the_mean_size": 9.6, "mean_absolute_difference_in_changes_between_members_as_percent_of_their_mean_size": null}}}, {"quantity": "the mean over cells of the long-range barrier at charge +2, in eV", "methods_and_checks": ["Plane-wave PAW DFT, in periodic amorphous cells of about 72 metal atoms that a learned potential quenched and r²SCAN relaxed. r²SCAN found the structures, and the hybrids are single points there. DD-PBE0 has 1/ε∞ of exact exchange, and HISS is a double range-separated hybrid. \"HSE06, relaxed\" is no single point, but has each structure converged again in HSE06. The hybrids ran only at each cell's weightiest sites and saddles, of which there are mostly 10 to 25. The ionised vacancy's lowest site is the lowest of a search with a short anneal, net of any lasting gain that was found in the glass, and without changes that span the cell, which can lie lower. A neutral form counts only if it keeps its electrons, though one that gives them to the conduction band may lie lower. The methods share their cells, so they can agree on a difference that is only the cells' scatter, and the margin is only about one standard error of a difference. D is the diffusivity of one defect of charge +2 on a cell's network of hops, and the barrier is that of the lowest way across it. D is the vacancy's, as the net flow of O that it carries, and not a tracer's. D at the edge is for the Fermi level at the conduction edge, if the ionised vacancy freely becomes the cell's lowest neutral one, which is assumed not to move. That one's hops would raise it, and a lower neutral form would lower it. It leaves out the charge +1, and the change in vibrations between those two. We found no measured barrier or rate that is known to be this defect's, so these values are unchecked. Models of films' anneals and transistors' drift that were built on like calculations have missed their tests against measurements."], "members": [{"member": "In:Ga:Zn = 2:1:3, cooled at 10 K/ps", "note": "7 cells have it, and the standard error is about 0.11.", "r²SCAN": 1.36, "HSE06": 1.42, "DD-PBE0": 1.43, "HISS": 1.6, "HSE06, relaxed": 1.42}, {"member": "In:Ga:Zn = 5:1:3, cooled at 10 K/ps", "note": "6 cells have it, and the standard error is about 0.08.", "r²SCAN": 1.41, "HSE06": 1.46, "DD-PBE0": 1.47, "HISS": 1.65, "HSE06, relaxed": 1.46}], "agreement": {"margin": 0.15, "all methods": {"on_each_member's_sign": {"agree": 2, "disagree": 0}, "on_each_pair's_order": {"agree": 0, "disagree": 0, "too_close_to_tell": 1}}, "HSE06 against r²SCAN": {"on_each_member's_sign": {"agree": 2, "disagree": 0}, "on_each_pair's_order": {"agree": 0, "disagree": 0, "too_close_to_tell": 1}, "mean_difference": 0.055, "mean_absolute_difference_as_percent_of_the_mean_size": 4.0, "mean_absolute_difference_in_changes_between_members_as_percent_of_their_mean_size": null}, "DD-PBE0 against r²SCAN": {"on_each_member's_sign": {"agree": 2, "disagree": 0}, "on_each_pair's_order": {"agree": 0, "disagree": 0, "too_close_to_tell": 1}, "mean_difference": 0.065, "mean_absolute_difference_as_percent_of_the_mean_size": 4.7, "mean_absolute_difference_in_changes_between_members_as_percent_of_their_mean_size": null}, "HISS against r²SCAN": {"on_each_member's_sign": {"agree": 2, "disagree": 0}, "on_each_pair's_order": {"agree": 0, "disagree": 0, "too_close_to_tell": 1}, "mean_difference": 0.24, "mean_absolute_difference_as_percent_of_the_mean_size": 17.3, "mean_absolute_difference_in_changes_between_members_as_percent_of_their_mean_size": null}, "HSE06, relaxed against r²SCAN": {"on_each_member's_sign": {"agree": 2, "disagree": 0}, "on_each_pair's_order": {"agree": 0, "disagree": 0, "too_close_to_tell": 1}, "mean_difference": 0.055, "mean_absolute_difference_as_percent_of_the_mean_size": 4.0, "mean_absolute_difference_in_changes_between_members_as_percent_of_their_mean_size": null}}}, {"quantity": "the mean over cells of the formation energy at charge +2 at the top of the lowest way of hops across a cell, with the Fermi level at the conduction edge, in eV", "methods_and_checks": ["Plane-wave PAW DFT, in periodic amorphous cells of about 72 metal atoms that a learned potential quenched and r²SCAN relaxed. r²SCAN found the structures, and the hybrids are single points there. DD-PBE0 has 1/ε∞ of exact exchange, and HISS is a double range-separated hybrid. \"HSE06, relaxed\" is no single point, but has each structure converged again in HSE06. The hybrids ran only at each cell's weightiest sites and saddles, of which there are mostly 10 to 25. The ionised vacancy's lowest site is the lowest of a search with a short anneal, net of any lasting gain that was found in the glass, and without changes that span the cell, which can lie lower. A neutral form counts only if it keeps its electrons, though one that gives them to the conduction band may lie lower. The methods share their cells, so they can agree on a difference that is only the cells' scatter, and the margin is only about one standard error of a difference. A formation energy has the Fermi level at the same method's conduction edge, with the atoms at rest, counts O from ½O₂ and H from ½H₂, and has Kumagai and Oba's correction for a charge's images, as the mean over the cell's converged structures at that charge. The level is the Fermi level at which the lowest forms that were found at the two charges tie, wherever they lie in the cell. It's counted from that edge, so one in the gap is negative. We found no measured barrier or rate that is known to be this defect's, so these values are unchecked. Models of films' anneals and transistors' drift that were built on like calculations have missed their tests against measurements."], "members": [{"member": "In:Ga:Zn = 2:1:3, cooled at 10 K/ps", "note": "7 cells have it, and the standard error is about 0.13.", "r²SCAN": 2.85, "HSE06": 2.99, "DD-PBE0": 3.7, "HISS": 4.01, "HSE06, relaxed": 3.05}, {"member": "In:Ga:Zn = 5:1:3, cooled at 10 K/ps", "note": "6 cells have it, and the standard error is about 0.11.", "r²SCAN": 2.74, "HSE06": 2.84, "DD-PBE0": 3.5, "HISS": 3.93, "HSE06, relaxed": 2.91}], "agreement": {"margin": 0.18, "all methods": {"on_each_member's_sign": {"agree": 2, "disagree": 0}, "on_each_pair's_order": {"agree": 0, "disagree": 0, "too_close_to_tell": 1}}, "HSE06 against r²SCAN": {"on_each_member's_sign": {"agree": 2, "disagree": 0}, "on_each_pair's_order": {"agree": 0, "disagree": 0, "too_close_to_tell": 1}, "mean_difference": 0.12, "mean_absolute_difference_as_percent_of_the_mean_size": 4.3, "mean_absolute_difference_in_changes_between_members_as_percent_of_their_mean_size": null}, "DD-PBE0 against r²SCAN": {"on_each_member's_sign": {"agree": 2, "disagree": 0}, "on_each_pair's_order": {"agree": 0, "disagree": 0, "too_close_to_tell": 1}, "mean_difference": 0.805, "mean_absolute_difference_as_percent_of_the_mean_size": 28.8, "mean_absolute_difference_in_changes_between_members_as_percent_of_their_mean_size": null}, "HISS against r²SCAN": {"on_each_member's_sign": {"agree": 2, "disagree": 0}, "on_each_pair's_order": {"agree": 0, "disagree": 0, "too_close_to_tell": 1}, "mean_difference": 1.17, "mean_absolute_difference_as_percent_of_the_mean_size": 42.0, "mean_absolute_difference_in_changes_between_members_as_percent_of_their_mean_size": null}, "HSE06, relaxed against r²SCAN": {"on_each_member's_sign": {"agree": 2, "disagree": 0}, "on_each_pair's_order": {"agree": 0, "disagree": 0, "too_close_to_tell": 1}, "mean_difference": 0.185, "mean_absolute_difference_as_percent_of_the_mean_size": 6.6, "mean_absolute_difference_in_changes_between_members_as_percent_of_their_mean_size": null}}}, {"quantity": "the mean over cells of log10 of D, in cm²/s, at 300 °C", "methods_and_checks": ["Plane-wave PAW DFT, in periodic amorphous cells of about 72 metal atoms that a learned potential quenched and r²SCAN relaxed. r²SCAN found the structures, and the hybrids are single points there. DD-PBE0 has 1/ε∞ of exact exchange, and HISS is a double range-separated hybrid. \"HSE06, relaxed\" is no single point, but has each structure converged again in HSE06. The hybrids ran only at each cell's weightiest sites and saddles, of which there are mostly 10 to 25. The ionised vacancy's lowest site is the lowest of a search with a short anneal, net of any lasting gain that was found in the glass, and without changes that span the cell, which can lie lower. A neutral form counts only if it keeps its electrons, though one that gives them to the conduction band may lie lower. The methods share their cells, so they can agree on a difference that is only the cells' scatter, and the margin is only about one standard error of a difference. D is the diffusivity of one defect of charge +2 on a cell's network of hops, and the barrier is that of the lowest way across it. D is the vacancy's, as the net flow of O that it carries, and not a tracer's. D at the edge is for the Fermi level at the conduction edge, if the ionised vacancy freely becomes the cell's lowest neutral one, which is assumed not to move. That one's hops would raise it, and a lower neutral form would lower it. It leaves out the charge +1, and the change in vibrations between those two. We found no measured barrier or rate that is known to be this defect's, so these values are unchecked. Models of films' anneals and transistors' drift that were built on like calculations have missed their tests against measurements."], "members": [{"member": "In:Ga:Zn = 2:1:3, cooled at 10 K/ps", "note": "7 cells have it, and the standard error is about 1.1.", "r²SCAN": -12.9, "HSE06": -13.5, "DD-PBE0": -13.6, "HSE06, relaxed": -13.5}, {"member": "In:Ga:Zn = 5:1:3, cooled at 10 K/ps", "note": "6 cells have it, and the standard error is about 0.7.", "r²SCAN": -13.4, "HSE06": -13.6, "DD-PBE0": -13.7, "HSE06, relaxed": -13.6}]}, {"quantity": "the mean over cells of log10 of D at the edge, in cm²/s, at 300 °C", "methods_and_checks": ["Plane-wave PAW DFT, in periodic amorphous cells of about 72 metal atoms that a learned potential quenched and r²SCAN relaxed. r²SCAN found the structures, and the hybrids are single points there. DD-PBE0 has 1/ε∞ of exact exchange, and HISS is a double range-separated hybrid. \"HSE06, relaxed\" is no single point, but has each structure converged again in HSE06. The hybrids ran only at each cell's weightiest sites and saddles, of which there are mostly 10 to 25. The ionised vacancy's lowest site is the lowest of a search with a short anneal, net of any lasting gain that was found in the glass, and without changes that span the cell, which can lie lower. A neutral form counts only if it keeps its electrons, though one that gives them to the conduction band may lie lower. The methods share their cells, so they can agree on a difference that is only the cells' scatter, and the margin is only about one standard error of a difference. D is the diffusivity of one defect of charge +2 on a cell's network of hops, and the barrier is that of the lowest way across it. D is the vacancy's, as the net flow of O that it carries, and not a tracer's. D at the edge is for the Fermi level at the conduction edge, if the ionised vacancy freely becomes the cell's lowest neutral one, which is assumed not to move. That one's hops would raise it, and a lower neutral form would lower it. It leaves out the charge +1, and the change in vibrations between those two. We found no measured barrier or rate that is known to be this defect's, so these values are unchecked. Models of films' anneals and transistors' drift that were built on like calculations have missed their tests against measurements."], "members": [{"member": "In:Ga:Zn = 2:1:3, cooled at 10 K/ps", "note": "7 cells have it, and the standard error is about 1.1.", "r²SCAN": -12.9, "HSE06": -13.5, "DD-PBE0": -13.8, "HSE06, relaxed": -13.5}, {"member": "In:Ga:Zn = 5:1:3, cooled at 10 K/ps", "note": "6 cells have it, and the standard error is about 0.7.", "r²SCAN": -13.4, "HSE06": -13.6, "DD-PBE0": -13.7, "HSE06, relaxed": -13.6}]}]}